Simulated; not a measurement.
{"formula": "Ga2Al4O9", "space_group": "P-3c1", "property": "effective masses", "method": {"name": "r²SCAN without spin–orbit coupling or phonons, as the bare bands' conductivity masses, averaged over each edge's carriers at 300 K", "program": "The DFT code and BoltzTraP2 26.3.1"}, "notes": ["A carrier's mass is the harmonic mean over directions.", "The distance to the next band is the least at one k-point, among the states within 0.1 eV of the edge.", "Coordinates of k are in the reciprocal axes of the conventional cell.", "The remaining notes are on the crystal's structure and ground state.", "The gap in r²SCAN is typically 20 to 30% too narrow, by our tests."], "caution": "Some of these results are doubtful; see the notes after them.", "values": {"electron_mass_mₑ": 0.38, "electron_masses_by_direction_mₑ": {"in the ab plane": 0.38, "along c": 0.4}, "electron_density_of_states_mass_mₑ": 0.38, "effective_density_of_conduction_states_at_300_K_per_cm3": 5.8e+18, "conduction_bottom_at": "Γ", "distance_to_the_next_conduction_band_eV": 0.95, "hole_mass_mₑ": 3.0, "hole_masses_by_direction_mₑ": {"in the ab plane": 3.1, "along c": 2.9}, "hole_density_of_states_mass_mₑ": 8.2, "effective_density_of_valence_states_at_300_K_per_cm3": 5.9e+20, "valence_top_at": "near k = (0.11, 0.11, 0)", "distance_to_the_next_valence_band_eV": 0.0}, "structure": {"cell": {"a": 4.834, "c": 13.153}, "sites": [["Ga", "4c", 0, 0, 0.1448], ["Al", "4d", "1/3", "2/3", 0.0181], ["Al", "4d", "1/3", "2/3", 0.3142], ["O", "6f", 0.3159, 0, 0.25], ["O", "12g", 0.0275, 0.3713, 0.918]], "relaxed_in": "r²SCAN", "starting_structure": "a calculated one from the Alexandria database"}, "ground_state": {"method": "r²SCAN", "program": "dft", "energy_above_hull_meV_per_atom": 14, "magnetic_order": "none"}, "notes_on_the_results": {"on_the_method": {"known_error": "We have no test on bands as narrow as its holes', whose masses depend strongly on the functional, and whose real carriers often hop as small polarons, while in our tests the electrons' masses of 12 semiconductors were 8% off HSE06's."}}, "run_times": {"this_property": ["r²SCAN single point with band energies, 5 runs (30 atoms, 50 k-points): from 4 s (bands at 31 k-points) to 27 s (bands at 257 k-points) on 16 vCPUs, summing to 94 s.", "r²SCAN single point with band energies, 2 runs (30 atoms, 50 k-points): 6 s (bands at 3 k-points) and 6 s (bands at 1 k-point) on 4 vCPUs (AMD EPYC).", "BoltzTraP2, band interpolation and Boltzmann transport (30 atoms, 11 bands, 437 irreducible k-points): 19 s on 4 vCPUs (AMD EPYC).", "Together these used 27 vCPU-minutes."]}}